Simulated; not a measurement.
{"formula": "Y3AuC", "space_group": "Pnma", "property": "Mössbauer parameters", "of": {"nucleus": "197Au"}, "method": {"name": "r²SCAN", "program": "dft", "known_error": "Those of linear gold(I) were 11 to 38% too small, and those of square-planar gold(III) up to 1.9 mm/s off, most of all where the measured one is near zero. These runs use the DFT code's usual PAW data, as the ground state did."}, "notes": ["The hyperfine field rests on the calculated magnetic order, leaves out its orbital and dipolar parts, which can be as large, and isn't given as a value. It has hardly been tested at this nucleus, and may be several times off.", "Spin–orbit coupling is left out, which can move the gradients at and beside Au. In our tests it moved some heavy elements' by next to nothing, and Bi's in Bi₂Se₃ by over half.", "The gradients are those of the magnetic state, whose order, uneven filling of the orbitals or slight distortion can give a site a gradient or an asymmetry that the structure's symmetry forbids.", "The line was fitted to shifts from −1.47 to +2.45 mm/s, so one outside that range may be further off.", "The remaining notes are on the crystal's structure and ground state.", "r²SCAN can give a metal moments that are too large, or that the real one lacks, and can choose the wrong order."], "structure": {"cell": {"a": 8.877, "b": 3.678, "c": 13.958}, "sites": [["Y", "4c", 0.0012, 0.25, 0.1019], ["Y", "4c", 0.1813, 0.25, 0.5317], ["Y", "4c", 0.3076, 0.25, 0.8079], ["Au", "4c", 0.4114, 0.25, 0.1887], ["C", "4c", 0.1676, 0.25, 0.9552]], "relaxed_in": "r²SCAN", "starting_structure": "a calculated one from the Alexandria database"}, "values": {"sites": {"Au": {"isomer_shift_mm_per_s": null, "quadrupole_splitting_mm_per_s": -3.56, "Vzz_1e21_V_per_m2": -33.4, "asymmetry": 0.14, "Vzz_axis": "at 87° to its shortest bond (to Y)", "contact_hyperfine_field_T": null}}}, "ground_state": {"method": "r²SCAN", "program": "dft", "energy_above_hull_meV_per_atom": 21, "magnetic_order": "ferromagnetic", "kind_of_order_is_decided_in_this_method": false}, "notes_on_the_results": {"notes": ["The parameters are for atoms at rest. Velocities are for the γ ray of 77.3 keV. The splitting has the sign of eQVzz, for the ground level's tabulated quadrupole moment Q of +547 mb (Stone, IAEA, INDC(NDS)-0833, 2021).", "At Au the isomer shift comes out as +6.90 mm/s.", "At Au the calculation gives a contact hyperfine field of −3.9 T, counted as positive along the crystal's net spin moment.", "By Löwdin's projections in the DFT code, Au's d orbitals hold 9.59 electrons, and dxy + dx²−y² − (dxz + dyz)/2 − dz² is +0.02, with z along the axis of Vzz. These counts move charge from anions to cations, so they compare only between sites with like neighbours, and to about 0.03 electron. A positive imbalance makes Vzz more positive, but uneven p orbitals, which aren't counted, often outweigh it.", "The isomer shift is against a source in Pt, from the density at the nucleus by a straight line that is fitted to the measured shifts of 12 sites. It misses those by nearly a fifth of their range, so the shift isn't given as a value.", "The remaining notes are on the crystal's structure and ground state.", "The crystal lies 21 meV per atom above another structure of this formula, one built by analogy with a form of Sc₃AuC, in space group Pnma too but with its atoms arranged differently."]}, "run_times": {"this_property": ["r²SCAN single point with electric field gradients (20 atoms, 432 k-points, spin-polarised): 76 s on 16 vCPUs (Intel Xeon).", "r²SCAN single point with electric field gradients on a coarser k-mesh as a check (20 atoms, 198 k-points, spin-polarised): 70 s on 16 vCPUs (Intel Xeon).", "r²SCAN single point (20 atoms, 198 k-points, spin-polarised): 3.2 min on 16 vCPUs (Intel Xeon).", "Together these used 90 vCPU-minutes."]}}